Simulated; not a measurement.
{"formula": "TiPt8", "space_group": "I4/mmm", "property": "pair of antisites", "of": {"defect": "Pt and Ti on each other's sites", "charge": 0}, "method": {"name": "r²SCAN supercell, relaxed in a fixed cell", "program": "dft", "known_error": "It wasn't checked against measurement; in seven tests a larger cell changed it by up to 0.34 eV, and may change it by more where the two atoms aren't neighbours or leave their sites."}, "notes": ["Two nearby atoms of unlike elements, from among Pt and Ti, were exchanged in a supercell of 72 atoms that repeats every 11.4 Å, and all atoms were relaxed in the fixed cell.", "An element's sites are numbered in the order in which the structure lists them.", "The values leave out spin–orbit coupling."], "values": {"energy_to_exchange_two_nearby_atoms_eV": 1.36}, "structure": {"cell": {"a": 8.354, "c": 3.908}, "sites": [["Ti", "2a", 0, 0, 0], ["Pt", "8h", 0.3382, 0.3382, 0], ["Pt", "8i", 0.329, 0, 0]], "relaxed_in": "r²SCAN", "starting_structure": "a measured one from the Crystallography Open Database"}, "ground_state": {"method": "r²SCAN", "program": "dft", "energy_above_hull_meV_per_atom": 0, "magnetic_order": "none"}, "notes_on_the_results": {"notes": ["The cheapest pair is Pt1–Ti (2.73 Å), whose exchange takes 1.36 eV.", "The mean distance to the atoms that were nearest to each site goes from 2.77 to 2.74 Å with Ti on Pt1's site (1 Ti and 11 Pt, which end at 2.66 to 3.01 Å) and from 2.74 to 2.76 Å with Pt on Ti's site (1 Ti and 11 Pt, which end at 2.69 to 2.84 Å).", "A learned potential (PET-OMat) gave DFT its first guesses, and found no other low minimum by pushing the atoms around this pair, leaving aside any in which it goes back. Also relaxed: Pt2–Ti (2.75 Å), 0.07 eV higher."]}, "run_times": {"this_property": ["The learned potential PET-OMat, relaxations of a supercell with an antisite pair (72 atoms, 2 defect positions): 26 s on 16 vCPUs (AMD EPYC).", "r²SCAN relaxation in a fixed cell, 3 runs (72 atoms, 16 k-points, 4 steps): 64 to 83 s each on 16 vCPUs, summing to 3.8 min.", "r²SCAN single point, 7 runs: from 62 s (9 atoms, 1,000 k-points) to 4.6 min (72 atoms, 5×5×5 k-mesh) on 16 vCPUs, summing to 17 min.", "r²SCAN single point (9 atoms, 128 k-points): 18 s on 4 vCPUs (AMD EPYC).", "Together these used 5.8 vCPU-hours.", "Its runs, timed or not, include those on the perfect crystal."]}}